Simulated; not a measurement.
{"formula": "SnS", "space_group": "Cmcm", "property": "dielectric response", "method": {"name": "r²SCAN perturbation theory for the field, and r²SCAN+rVV10 finite displacements for the vibrations, at 0 K", "program": "dft", "known_error": "In our tests against measurements, in r²SCAN, electronic permittivities of main-group and closed-shell compounds were typically 4% too high (65 crystals)."}, "notes": ["The indices and the reflectance, at normal incidence, hold well below the gap and above the vibrations, and the polarisability is by Clausius and Mossotti's relation. A single permittivity is a mean over directions, and the single index and the reflectance follow from the mean electronic permittivity. The principal indices are listed lowest first, and the birefringence is their spread.", "Tensors have x along a and y in the plane of a and b, and a Born tensor is that of the atom at its site's listed position, with a row for each direction of the field.", "The listed frequencies are harmonic, at Γ and transverse, with each degenerate set given once, and a negative one is imaginary. Stability away from Γ wasn't calculated.", "The values leave out spin–orbit coupling.", "The remaining notes are on the crystal's structure and ground state.", "A real form can lie above another if it is made at high pressure or temperature. DFT can also misrank two forms, as r²SCAN puts rutile above anatase, and hcp Co above bcc."], "caution": "Some of these results are doubtful; see the notes after them.", "structure": {"cell": {"a": 4.062, "b": 11.566, "c": 4.063}, "sites": [["Sn", "4c", 0, 0.1251, 0.25], ["S", "4c", 0, 0.3476, 0.25]], "relaxed_in": "r²SCAN+rVV10", "starting_structure": "a calculated one from the Materials Project"}, "values": {"static_permittivity": null, "electronic_permittivity": 16.6, "ionic_permittivity": null, "refractive_index": 4.07, "principal_refractive_indices": [3.484, 4.153, 4.513], "birefringence": 1.029, "reflectance_below_the_gap": 0.367, "electronic_polarisability_Å3_per_formula_unit": 9.55, "static_permittivity_tensor": null, "electronic_permittivity_tensor": [[17.3, 0, 0], [0, 12.1, 0], [0, 0, 20.4]], "born_charges_e": [{"site": "Sn", "mean": 4.5, "tensor": [[4.98, 0, 0], [0, 3.15, 0], [0, 0, 5.38]]}, {"site": "S", "mean": -4.5, "tensor": [[-4.98, 0, 0], [0, -3.15, 0], [0, 0, -5.38]]}], "infrared_active_frequencies_cm-1": [-94, -65, 231], "permittivity_that_each_adds": null, "other_optical_frequencies_cm-1": [-26, 27, 104, 171, 174, 252], "highest_polar_longitudinal_frequency_cm-1": 295}, "measured": ["Measured on SnS (Pnma): electronic permittivity 19 (single crystal, along b, 300 K, oscillator fit to polarised far-infrared reflectivity).", "Measured on SnS (Pnma): electronic permittivity 14 (single crystal, along c, 300 K, oscillator fit to polarised far-infrared reflectivity).", "Measured on SnS (orthorhombic): refractive index 3.6 (single crystal, infrared, extrapolated to zero wavelength, excluding lattice and free-carrier parts, infrared reflection)."], "ground_state": {"method": "r²SCAN+rVV10", "program": "dft", "energy_above_hull_meV_per_atom": 23, "magnetic_order": "none"}, "notes_on_the_results": {"notes": ["Light that passes straight through the layers has indices of 4.153 and 4.513, which differ by 0.360.", "The static permittivity is too unsure to count as a result. A vibration at Γ is imaginary, at 94i cm⁻¹, so in r²SCAN+rVV10 the crystal would distort, unless zero-point motion or heat holds it. The ions' response holds only at a minimum. Moving the atoms along the vibration at 94i cm⁻¹ would lower the space group to Cmc2_1. From the electrons and the real vibrations alone, the static permittivity would be 17.3 along a, 19.7 along b and 20.4 along c, with a mean of 19.1.", "The lowest optical vibration's kinetic energy is 79% S and 21% Sn, and the highest one's 87% S and 13% Sn.", "With so narrow a gap the electronic permittivity can be far off.", "The structure's symmetry forbids piezoelectricity.", "The remaining notes are on the crystal's structure and ground state.", "The crystal lies 23 meV per atom above another structure of this formula, a measured one (COD 8104281) in space group Pnma.", "In r²SCAN+rVV10, a gap as narrow as this crystal's is often half the real one, or less."]}, "run_times": {"this_property": ["r²SCAN+rVV10 finite-difference Γ-point phonons with their ground state (4 atoms, 240 k-points): 49 s on 16 vCPUs (AMD EPYC).", "r²SCAN DFPT permittivity and Born charges with their ground state (4 atoms, 240 k-points, 896-point k-mesh for the field's response in a reduced basis): 3.2 min on 4 vCPUs (AMD EPYC).", "Together these used 26 vCPU-minutes."]}}